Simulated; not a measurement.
{"formula": "Cu2V3Sb(PO4)6", "space_group": "P1", "property": "magnetic moments under pressure", "method": {"name": "r²SCAN+U (U = 1 eV on V), from cells of slightly less and more volume with the shape and atoms relaxed, at 0 K", "program": "dft", "known_error": "In our tests of r²SCAN on three strongly magnetic metals, the net moment's fall with pressure was within 12% of the measured one in two of them, but three times too small in YFe₂, and in 29 crystals whose d ln m/d ln V was 1 or more, another meta-GGA found no magnetic order in half, and typically differed by a factor of two in the rest."}, "notes": ["The values leave out spin–orbit coupling.", "The remaining notes are on the crystal's structure and ground state.", "r²SCAN binds monovalent Cu in oxides too weakly against divalent Cu and the metal, by about 0.1 eV for each Cu atom in our test against measurement. So it makes Cu₂O unstable against CuO and Cu, though the real one is stable.", "r²SCAN+U can choose the wrong magnetic order, or give one to a crystal that really has none.", "With a U, an order of the d orbitals can distort a crystal far more than it really does."], "caution": "The crystal's structure or ground state is in some doubt; see the notes after the results.", "structure": {"cell": {"a": 8.495, "b": 8.517, "c": 8.589, "alpha": 90.34, "beta": 119.53, "gamma": 119.2}, "sites": [["Cu", "1a", 0, 0, 0], ["Cu", "1a", 0.1456, 0.3887, 0.6903], ["V", "1a", 0.2846, 0.4322, 0.1446], ["V", "1a", 0.6942, 0.0727, 0.3612], ["V", "1a", 0.7071, 0.573, 0.8684], ["Sb", "1a", 0.2698, 0.9146, 0.6322], ["P", "1a", 0.203, 0.764, 0.2432], ["P", "1a", 0.2046, 0.2507, 0.4649], ["P", "1a", 0.4921, 0.2508, 0.0421], ["P", "1a", 0.4937, 0.7514, 0.9611], ["P", "1a", 0.777, 0.7517, 0.5371], ["P", "1a", 0.7853, 0.2382, 0.7685], ["O", "1a", 0.0031, 0.2406, 0.4315], ["O", "1a", 0.0284, 0.7787, 0.0741], ["O", "1a", 0.1562, 0.738, 0.3994], ["O", "1a", 0.1831, 0.0623, 0.4819], ["O", "1a", 0.1987, 0.593, 0.1857], ["O", "1a", 0.2254, 0.2784, 0.3031], ["O", "1a", 0.298, 0.2285, 0.041], ["O", "1a", 0.329, 0.7444, 0.7617], ["O", "1a", 0.3395, 0.5471, 0.9532], ["O", "1a", 0.3827, 0.0845, 0.8689], ["O", "1a", 0.3841, 0.4122, 0.6567], ["O", "1a", 0.4214, 0.9527, 0.3273], ["O", "1a", 0.5664, 0.045, 0.6898], ["O", "1a", 0.5733, 0.9001, 0.1224], ["O", "1a", 0.5846, 0.5886, 0.3536], ["O", "1a", 0.6275, 0.4417, 0.028], ["O", "1a", 0.6403, 0.235, 0.2254], ["O", "1a", 0.6841, 0.7743, 0.961], ["O", "1a", 0.764, 0.7265, 0.7073], ["O", "1a", 0.774, 0.4018, 0.8136], ["O", "1a", 0.8025, 0.9386, 0.5146], ["O", "1a", 0.8419, 0.2616, 0.6201], ["O", "1a", 0.9591, 0.2258, 0.9411], ["O", "1a", 0.9827, 0.7581, 0.5853]], "relaxed_in": "r²SCAN+U (U = 1 eV on V)", "starting_structure": "a calculated one from the Materials Project"}, "values": {"log_moment_slope_with_log_volume": -0.12, "hydrostatic_bulk_modulus_GPa": 90.9}, "ground_state": {"method": "r²SCAN+U", "program": "dft", "energy_above_hull_meV_per_atom": 27, "magnetic_order": "ferrimagnetic", "kind_of_order_is_decided_in_this_method": false}, "notes_on_the_results": {"notes": ["With 2% less and more volume (steps of 0.02 in ln V), and the shape and atoms relaxed, in the same magnetic order, the pressure changes by +1.83 and −1.81 GPa, which is a bulk modulus of 90.9 GPa. Each 1% of volume changes a by 0.25%, b by 0.37% and c by 0.29%, and the angles too.", "The integral of the spin density's size, which is 0.20 μB per atom, changes by +0.28% when squeezed and by −0.22% when stretched, so d ln m/d ln V is −0.12. The net moment doesn't change.", "The remaining notes are on the crystal's structure and ground state.", "The crystal's relaxation moved far from the starting structure.", "The crystal's relaxation began in space group R3 with 36 atoms in the primitive cell, and didn't keep that symmetry.", "The magnetic order is undecided, since the lowest states are too close to rank with confidence.", "The ground state's Fermi level lies about 0.3 eV below a gap of about 0.8 eV, with 2 holes between them for every 36 atoms.", "The crystal comes out as a metal with its U, which suits insulators: a U favours moments, and an order of charges or orbitals that would open a gap can be missed."]}, "run_times": {"this_property": ["r²SCAN+U relaxation in a fixed cell, 11 runs (36 atoms, 6×6×6 k-mesh, spin-polarised): from 9.6 min (8 steps) to 17 min (5 steps) on 16 vCPUs (AMD EPYC), summing to 2.3 h."]}}